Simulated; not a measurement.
{"formula": "Sc3FeC4", "space_group": "Immm", "property": "surface energy and work function", "of": {"face": "(0 0 1)", "termination": "Sc, with 2 C at 0.77 Å beneath it as cut"}, "method": {"name": "r²SCAN on a slab", "program": "dft", "known_error": "In our r²SCAN tests on four faces of Fe and Ni, work functions were 0.25 to 1.0 eV too low, and Fe's mean surface energy matched measurement; other magnets' are untested."}, "notes": ["Those differ slightly, which adds to the error of any difference between the runs, and can by itself fail a check.", "The slab was started in the crystal's magnetic order, and no other was tried at the face.", "The surface stress is rough: in our test on one face of a metal, it went from 0.8 to 1.9 N/m with the mesh and the thickness.", "The moments are sizes, for each element's outermost atoms, however deep those lie. Each is within a sphere whose radius is about 0.4 of its atom's shortest bond, so a change in that bond at the face changes the value by that alone.", "The cut breaks 26.7 Sc–C (2.35 to 2.37 Å) and 26.7 Sc–Sc (3.14 Å) bonds per nm², for the two new faces together.", "The slab is bare and stoichiometric. A learned potential (PET-OMat) chose its cut and starting positions, from which r²SCAN relaxed it. A reconstruction may have been missed, and no other thickness was tried.", "The remaining notes are on the crystal's structure and ground state.", "r²SCAN can give a metal moments that are too large, or that the real one lacks, and can choose the wrong order."], "caution": "The crystal's structure or ground state is in some doubt; see the notes after the results.", "structure": {"cell": {"a": 3.429, "b": 4.368, "c": 11.973}, "sites": [["Sc", "2a", 0, 0, 0], ["Sc", "4j", 0.5, 0, 0.3114], ["Fe", "2c", 0.5, 0.5, 0], ["C", "8l", 0, 0.334, 0.3758]], "relaxed_in": "r²SCAN", "starting_structure": "a measured one from the Crystallography Open Database", "slab": {"atoms": 32, "thickness_A": 12.0, "surface_cell": {"a": 3.43, "b": 8.74, "gamma": 90.0}}}, "values": {"surface_energy_J_per_m2": 1.91, "work_function_eV": 2.35, "tensile_surface_stress_averaged_over_directions_N_per_m": 2.3, "outer_atoms_move_out_from_slab_middle_A": {"Sc": -0.08}, "moment_within_spheres_of_topmost_atoms_μB": {"Fe": 2.08}, "their_moment_within_spheres_in_the_crystal_μB": {"Fe": {"least": 1.54, "greatest": 2.26}}}, "ground_state": {"method": "r²SCAN", "program": "dft", "energy_above_hull_meV_per_atom": 0, "magnetic_order": "ferrimagnetic"}, "notes_on_the_results": {"notes": ["The remaining notes are on the crystal's structure and ground state.", "In its magnetic order, a distortion shifts atoms by up to 0.02 Å, which is averaged out in the structure that is given."]}, "run_times": {"this_property": ["The learned potential PET-OMat, first guess at the structure, which DFT may not use (16 atoms): 11 s on 4 vCPUs (AMD EPYC).", "The learned potential PET-OMat, screening and relaxations of candidate slabs, 4 runs: from 20 s (at most 96 atoms) to 5.1 min (at most 96 atoms, 13 faces) on 16 vCPUs, summing to 8.8 min.", "r²SCAN relaxation in a fixed cell, 3 runs (spin-polarised, cell with vacuum): from 74 s (32 atoms, 55 k-points, 5 steps) to 8.8 min (112 atoms, 15 k-points, 6 steps) on 16 vCPUs (AMD EPYC), summing to 15 min.", "r²SCAN single point, 6 runs (spin-polarised): from 88 s (16 atoms, 1,232 k-points) to 9.2 min (112 atoms, 35 k-points, cell with vacuum) on 16 vCPUs (AMD EPYC), summing to 22 min.", "r²SCAN relaxation in a fixed cell (64 atoms, 30 k-points, spin-polarised, cell with vacuum, 9 steps): 75 min on 16 vCPUs (AMD EPYC).", "r²SCAN single point (64 atoms, 63 k-points, spin-polarised, cell with vacuum): 64 min on 16 vCPUs (AMD EPYC).", "Together these used 49 vCPU-hours.", "These runs were for 4 cuts of its faces together."]}}